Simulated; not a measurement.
{"formula": "AgZn2Al", "space_group": "Pmm2", "property": "optical response and colour of a metal", "method": {"name": "r²SCAN", "program": "dft", "known_error": "In our tests on 21 metals, its reflectance near 633 nm missed the measured one by 4 percentage points in the median, but by 19 to 28 in copper, TiN and AuAl₂, and in an earlier test by 38 in VN."}, "notes": ["The spectrum is that of independent particles, without local fields or spin–orbit coupling. The free electrons' damping isn't calculated, but taken as 0.1 eV. The transitions between bands are smeared by 0.1 eV, and their lifetimes, which would smooth peaks and dips, are left out.", "A reflectance is a flat surface's at normal incidence, and the colour is that of its mirror reflection in daylight. They and ε are means over polarisations. The film is free-standing and has that mean ε, and the sunlight is AM1.5G. The sphere is far smaller than the wavelength, and a value for a range is a mean over photon energy.", "r²SCAN puts the filled d bands of Ag too high, so any transitions from them begin too low, in a true metal by some tenths of an eV.", "The lowest plasmon is taken as the first energy at which ε₁ rises through zero with an ε₂ under 2, or under 5 if that zero is sharp. The strongest peak of energy loss can lie far higher. Over 8 eV ε₁ often grazes zero, so the plasmon can be many eV wide, and another zero could have counted. Its energy hasn't been tested against measurement."], "values": {"unscreened_plasma_energy_of_free_electrons_eV": 7.26, "least_unscreened_plasma_energy_over_polarisations_eV": 6.71, "polarisation_of_plasmon_and_onset": "along b", "lowest_plasmon_eV": 12.07, "interband_onset_eV": null, "reflectance_percent": {"450 nm": 80, "550 nm": 79, "633 nm": 78, "650 nm": 78}, "permittivity_at_633_nm": {"ε1": -27, "ε2": 34}, "interband_ε2": {"0.5 eV": 81, "0.75 eV": 77, "1 eV": 72, "1.25 eV": 56, "1.5 eV": 49, "2 eV": 32, "3 eV": 11, "5 eV": 2.5}, "plasmonic_quality_−ε1/ε2_at_633_nm": 0.81, "colour_CIELAB": {"L*": 91, "a*": -1, "b*": -1, "C*": 1}, "sunlight_absorbed_by_an_opaque_piece_percent": 21, "daylight_through_a_10_nm_film_percent": 11, "width_of_hyperbolic_range_eV": 0.0, "absorption_of_a_small_sphere_in_water_um2_per_um3": {"400 to 700 nm": 6.5, "700 to 1350 nm": 2.1}, "mean_interband_ε2_from_800_to_2500_nm": 67}, "structure": {"cell": {"a": 2.849, "b": 4.513, "c": 4.769}, "sites": [["Ag", "1a", 0, 0, 0], ["Zn", "1c", 0.5, 0, 0.499], ["Zn", "1d", 0.5, 0.5, 0.8171], ["Al", "1b", 0, 0.5, 0.3261]], "relaxed_in": "r²SCAN", "starting_structure": "a calculated one from the Alexandria database"}, "ground_state": {"method": "r²SCAN", "program": "dft", "energy_above_hull_meV_per_atom": 43, "magnetic_order": "none"}, "notes_on_the_results": {"notes": ["The free electrons' plasma energy is 7.26 eV (7.0 along a, 8.0 along b and 6.7 along c). The plasmon is given for light polarised along b, where the crystal conducts best. With the transitions between bands, the lowest plasmon lies at 12.07 eV, where that polarisation's ε₁ rises through zero and ε₂, with the free electrons' part, is 1.0.", "Up to 8 eV, the mean ε₂ of the transitions between bands has a local peak of 80 at 0.8 eV. For light polarised along b, the ε₂ of the transitions between bands is already over 1 at 0.3 eV, the lowest energy that is looked at, so no onset is given. A clear window, in which it stays under 1 just above the plasmon, is looked for only where the plasmon lies under 5 eV.", "At 633 nm, by axis, ε is −30 + 30i along a, −35 + 28i along b and −17 + 43i along c. Depending on the polarisation, it reflects 79% along a, 82% along b and 72% along c, a contrast of 10 points.", "The absorption of a small sphere of it in water has no strong, clear peak between 0.5 and 5 eV, but rises to 127 μm² per μm³ by 5 eV. The sphere's plasmon needs ε₁ near −3.5 and a small ε₂."]}, "run_times": {"this_property": ["r²SCAN single point with independent-particle optics (4 atoms, 924 k-points, 462-point k-mesh for the optics, 45 bands, k·p interpolation between the k-points): 54 s on 4 vCPUs (Intel Xeon)."]}}